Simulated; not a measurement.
{"formula": "Eu2Hf2O7", "space_group": "Fd-3m", "property": "magnetic ground state among collinear orders", "method": {"name": "r²SCAN", "program": "dft", "known_error": "On compounds whose moments are Eu's in our tests, it told rightly whether a magnet has a net moment or is an antiferromagnet in 40 of 65, gave a net moment to 25 of the 51 antiferromagnets, and gave moments to all 6 that have no magnetic order. Its competing phases and elements may have used any of our builds. Put on one zero, their energies agreed within 0.13 meV per atom in nine of ten, but about one magnetic run in fifty ended in another state."}, "notes": ["The moments are spins alone, and a site's is that within a sphere whose radius is about 0.4 of its atom's shortest bond.", "A label such as O1 counts that element's sites, in the structure's order.", "The values with spin–orbit coupling rest on a further run, with no atom moved and the spins started along c. All the others leave it out.", "r²SCAN puts Eu's filled 4f levels too high, which narrows the gap of a compound of divalent Eu or closes it, and its volume can be 5% too small. It also binds trivalent Eu too weakly, by about 0.6 eV for each Eu atom beyond its usual error, in our test against measurement.", "Beside the open 4f shell of trivalent Ce, Eu or Yb, the gap in r²SCAN usually opens at the 4f levels, and was 4 to 8 times too narrow in our tests on five oxides."], "caution": "Some of these results are doubtful; see the notes after them.", "structure": {"origin_choice": 2, "cell": {"a": 10.567}, "sites": [["Eu", "16c", 0, 0, 0], ["Hf", "16d", 0.5, 0.5, 0.5], ["O", "8a", 0.125, 0.125, 0.125], ["O", "48f", 0.4151, 0.125, 0.125]], "relaxed_in": "r²SCAN", "starting_structure": "a calculated one from the Materials Project"}, "values": {"magnetic_order": "ferromagnetic", "kind_of_order_is_decided_in_this_method": true, "net_moment_μB_per_formula_unit": 12.0, "magnetisation_T": 0.95, "site_moments_μB": {"Eu": 5.99, "O1": -0.13, "O2": -0.04}, "with_spin_orbit": {"sizes_of_spin_moments_μB": {"Eu": 5.96}, "net_spin_moment_μB_per_formula_unit": 11.96}, "without_it_on_the_same_k_points": {"sizes_of_spin_moments_μB": {"Eu": 5.99}, "net_spin_moment_μB_per_formula_unit": 12.0}, "list_of_orders": [{"order": "parallel spins", "energy_meV_per_magnetic_atom": 0}, {"order": "spins opposed in 1/3 of the Eu–Eu pairs at 3.74 Å and 2/3 at 6.47 Å", "energy_meV_per_magnetic_atom": 4.0}, {"order": "spins opposed in half of the Eu–Eu pairs at 3.74 Å and half at 6.47 Å", "energy_meV_per_magnetic_atom": 5.0}, {"order": "spins opposed in 2/3 of the Eu–Eu pairs at 3.74 Å and 2/3 at 6.47 Å", "energy_meV_per_magnetic_atom": 6.8}]}, "ground_state": {"method": "r²SCAN", "program": "dft", "energy_above_hull_meV_per_atom": 0}, "notes_on_the_results": {"notes": ["By their coarse meshes of k-points, the list's energies can be several meV off.", "Its Eu has a moment of about 6 μB, which marks it as trivalent, or nearly so. The real trivalent ion has no moment in its ground state, since its orbital moment, which is left out here, cancels its spin. r²SCAN also puts its one empty majority-spin 4f level at or just above the Fermi level, which closes any real gap or makes it far too narrow.", "This is the lowest state found from five collinear starts. The list's distances and energies, per Eu, are from rougher runs with fewer k-points, on the structure relaxed from parallel spins. With the full k-points, and relaxed only where that promised a gain, the best other state lies 4.0 meV per Eu higher. The list leaves out further states, from +6.9 up."]}}